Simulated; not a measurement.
{"formula": "GdPtSbO6", "space_group": "P312", "property": "electric field gradients and quadrupole couplings", "method": {"name": "r²SCAN", "program": "dft", "known_error": "In our tests on 74 crystals, none a known magnet or with a U, 83 quadrupole couplings lay typically 10% from the measured ones, but small ones can be far off, and in four salts with nearly degenerate d orbitals Fe's Mössbauer splittings were mostly 1.6 to 3 times too large."}, "notes": ["The gradients are for atoms at rest. Vzz is the tensor's principal value of largest size. A coupling is the size of eQVzz/h, for the isotope's tabulated quadrupole moment Q (Stone, IAEA, INDC(NDS)-0833, 2021).", "Spin–orbit coupling is left out, which can move the gradients at and beside Gd, Pt and Sb. In our tests it moved some heavy elements' by next to nothing, and Bi's in Bi₂Se₃ by over half.", "The gradient at Gd is less sure than the known error says: in our tests on three metals, Gd's was 0.4 to 1.6 times the measured one.", "The gradients are those of the magnetic state, whose order, uneven filling of the orbitals or slight distortion can give a site a gradient or an asymmetry that the structure's symmetry forbids. Where it makes a site's atoms differ, the largest is given. An NQR line leaves out the hyperfine field of that order, which would split it.", "The remaining notes are on the crystal's structure and ground state.", "The gap in r²SCAN is typically 20 to 30% too narrow, by our tests.", "r²SCAN can choose the wrong magnetic order, or give one to a crystal that really has none."], "caution": "The crystal's structure or ground state is in some doubt; see the notes after the results.", "values": {"sites": {"Gd": {"Vzz_1e21_V_per_m2": -8.92, "asymmetry": 0.0, "isotope": "155Gd", "quadrupole_coupling_size_MHz": 274, "highest_NQR_line_MHz": 137}, "Pt": {"Vzz_1e21_V_per_m2": null}, "Sb": {"Vzz_1e21_V_per_m2": 6.18, "asymmetry": 0.0, "Vzz_axis": "along c", "isotope": "121Sb", "quadrupole_coupling_size_MHz": 81.1, "highest_NQR_line_MHz": 24.3}, "O": {"Vzz_1e21_V_per_m2": -11.7, "asymmetry": 0.65, "isotope": "17O", "quadrupole_coupling_size_MHz": 7.24, "highest_NQR_line_MHz": 2.03}}}, "structure": {"cell": {"a": 5.243, "c": 4.937}, "sites": [["Gd", "1a", 0, 0, 0], ["Pt", "1d", "1/3", "2/3", 0.5], ["Sb", "1f", "2/3", "1/3", 0.5], ["O", "6l", 0.3595, 0.0027, 0.2804]], "relaxed_in": "r²SCAN", "starting_structure": "a guess, made by putting other elements into another crystal's structure, and relaxing or resizing it with learned potentials"}, "ground_state": {"method": "r²SCAN", "program": "dft", "energy_above_hull_meV_per_atom": 0, "magnetic_order": "ferromagnetic", "kind_of_order_is_decided_in_this_method": false}, "notes_on_the_results": {"notes": ["In 10²¹ V/m², Vzz comes out as −1.33 (asymmetry 0.00) at Pt. That isn't given as a value, since it's what is left of large parts that cancel, on which our codes have disagreed.", "By Löwdin's projections, Sb's p orbital along the axis of Vzz holds 0.57 electrons, and the two across it 0.60 each on average. These counts move charge from anions to cations, so they compare only between sites with like neighbours, and to about 0.03 electron. In our tests an imbalance of under 0.2 electron followed the gradient poorly.", "The remaining notes are on the crystal's structure and ground state.", "The magnetic order is undecided, since the lowest states are too close to rank with confidence.", "The gap depends on the order: in r²SCAN and on the same k-points, another state, with opposed spins and no net moment, has a gap that is 0.06 eV wider."]}, "run_times": {"this_property": ["r²SCAN single point with electric field gradients (9 atoms, 384 k-points, spin-polarised): 2.5 min on 4 vCPUs (Intel Xeon).", "r²SCAN single point (9 atoms, 384 k-points, spin-polarised): 3.2 min on 4 vCPUs (Intel Xeon).", "Together these used 23 vCPU-minutes."]}}